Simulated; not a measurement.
{"formula": "NaCrGe2Cl8", "space_group": "P-1", "property": "magnetic ground state among collinear orders", "method": {"name": "r²SCAN+U+rVV10 (U = 1 eV on Cr)", "program": "dft", "known_error": "On oxides and halides with a U in our tests, it told rightly whether a magnet has a net moment or is an antiferromagnet in 158 of 184, missed measured ordered moments by 0.3 μB on average, and gave an order to 10 of 11 that really have none. Its competing phases and elements may have used any of our builds. Put on one zero, their energies agreed within 0.13 meV per atom in nine of ten, but about one magnetic run in fifty ended in another state."}, "notes": ["The moments are spins alone, and a site's is that within a sphere whose radius is about 0.4 of its atom's shortest bond.", "In our tests on five chlorides and bromides, the gap in r²SCAN with a U was up to 1.5 eV too narrow."], "caution": "Some of these results are doubtful; see the notes after them.", "values": {"magnetic_order": "ferromagnetic", "kind_of_order_is_decided_in_this_method": false, "net_moment_μB_per_formula_unit": 3.0, "magnetisation_T": 0.12, "site_moments_μB": {"Cr": 2.72}, "list_of_orders": [{"order": "spins opposed in all of the Cr–Cr pairs at 5.84 Å, all at 6.76 Å and none at 7.53 Å", "energy_meV_per_magnetic_atom": -0.2}, {"order": "spins opposed in all of the Cr–Cr pairs at 5.84 Å, none at 6.76 Å and all at 7.53 Å", "energy_meV_per_magnetic_atom": -0.1}, {"order": "spins opposed in all of the Cr–Cr pairs at 5.84 Å, all at 6.76 Å and all at 7.53 Å", "energy_meV_per_magnetic_atom": -0.1}, {"order": "spins opposed in all of the Cr–Cr pairs at 5.84 Å, none at 6.76 Å and none at 7.53 Å", "energy_meV_per_magnetic_atom": 0.0}, {"order": "parallel spins", "energy_meV_per_magnetic_atom": 0}]}, "structure": {"cell": {"a": 5.836, "b": 6.762, "c": 7.53, "alpha": 94.75, "beta": 98.43, "gamma": 94.09}, "sites": [["Na", "1a", 0, 0, 0], ["Cr", "1b", 0, 0, 0.5], ["Ge", "2i", 0.4788, 0.5961, 0.2653], ["Cl", "2i", 0.1751, 0.7019, 0.4378], ["Cl", "2i", 0.2191, 0.1745, 0.3198], ["Cl", "2i", 0.2604, 0.643, -0.0038], ["Cl", "2i", 0.2961, 0.0848, 0.7537]], "relaxed_in": "r²SCAN+U+rVV10 (U = 1 eV on Cr)", "starting_structure": "a calculated one from the Alexandria database"}, "ground_state": {"method": "r²SCAN+U+rVV10", "program": "dft", "energy_above_hull_meV_per_atom": 52}, "notes_on_the_results": {"notes": ["By their coarse meshes of k-points, the list's energies can be several meV off.", "The lowest orders that were compared lie within 1 meV per magnetic atom of each other, so in this method the crystal would order only below about 10 K, if at all, unless other pairs of spins couple more strongly.", "The magnetic order is undecided, since the lowest states are too close to rank with confidence. One of them has opposed spins and no net moment, and the values are for another.", "No state is clearly lower than this one, of those found from nine collinear starts. The list's distances and energies, per Cr, are from rougher runs with fewer k-points, on the structure relaxed from parallel spins. With the full k-points, and relaxed only where that promised a gain, the best other state lies 0.2 meV per Cr lower. That is so slight that parallel spins are shown by convention. In the rougher runs, an opposed order at −0.2 meV per Cr has a gap in r²SCAN+U+rVV10 that is 0.06 eV wider than parallel spins'. The list leaves out further states, from +0.1 up."]}}